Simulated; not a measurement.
{"formula": "Y6RhIn2", "space_group": "P-62m", "property": "relaxed structure and formation energy", "method": {"name": "r²SCAN", "program": "dft", "known_error": "On alloys and other crystals with few anions or none in our tests, it missed measured formation enthalpies by 0.05 eV per atom and volumes by 1.5% on average. Its competing phases and elements may have used any of our builds. Put on one zero, their energies agreed within 0.13 meV per atom in nine of ten, but about one magnetic run in fifty ended in another state."}, "notes": ["A learned potential took the relaxation's first steps, and DFT finished it. No distortion of lower symmetry was looked for, except any that an order of spins or orbitals brings, so the crystal may be unstable against one.", "The hull is built from a list of measured and predicted phases of these elements, in the same method. Most of those were relaxed by a learned potential and then loosely by DFT, which in a few left the potential's cell as it was.", "In our tests the cohesive energies of 22 transition metals missed by 0.4 eV per atom on average, and a compound carries its elements' errors in proportion.", "The states at the Fermi level are averaged over about 0.1 eV.", "A label such as Y1 counts that element's sites, in the structure's order.", "The formation energy is relative to hcp Y (ferromagnetic in r²SCAN, unlike the real metal; the moments lower that metal by about 40 meV per Y atom), fcc Rh and tetragonal In.", "Our list of phases has no other structure of this formula, so none was compared.", "r²SCAN can give a metal moments that are too large, or that the real one lacks, and can choose the wrong order."], "values": {"formation_energy_eV_per_atom": -0.551, "energy_above_hull_meV_per_atom": 32, "cohesive_energy_eV_per_atom": 4.44, "band_gap_eV": 0.0, "states_at_fermi_level_per_eV_per_atom": 0.85, "unenhanced_sommerfeld_coefficient_mJ_per_K2_per_mol_of_atoms": 1.99, "density_g_per_cm3": 5.7, "volume_Å3_per_atom": 28.04, "magnetic_order": "ferromagnetic", "kind_of_order_is_decided_in_this_method": true, "net_moment_μB_per_formula_unit": 2.49, "dimensions_of_bonding": 3, "is_polar": false, "nearest_neighbours_Å": {"Y–Rh": 2.84, "Y–In": 3.28}, "neighbours": {"Y1": "4 In at 3.28 Å, 1 Rh at 3.50 Å and 8 Y (4 at 3.60, 2 at 3.66 and 2 at 3.84 Å)", "Y2": "2 Rh at 2.84 Å (85° apart), 2 In at 3.38 Å and 8 Y (4 at 3.60, 2 at 3.62 and 2 at 3.66 Å)", "Rh": "9 Y (6 at 2.84 and 3 at 3.50 Å)", "In": "9 Y (6 at 3.28 and 3 at 3.38 Å)"}, "shortest_distances_of_other_pairs_Å": {"Rh–Rh": 3.84, "In–In": 3.84}, "lowest_mixture_of_other_formulas": [{"formula": "Y8RhIn3", "space_group": "P6_3mc", "share_of_atoms": 0.667, "formation_energy_eV_per_atom": -0.57, "structure_is_by_analogy": true}, {"formula": "Y4RhIn", "space_group": "F-43m", "share_of_atoms": 0.333, "formation_energy_eV_per_atom": -0.607, "structure_is_by_analogy": true}], "energy_above_that_mixture_meV_per_atom": 32}, "structure": {"cell": {"a": 8.709, "c": 3.842}, "sites": [["Y", "3f", 0.4015, 0, 0], ["Y", "3g", 0.7599, 0, 0.5], ["Rh", "1a", 0, 0, 0], ["In", "2d", "1/3", "2/3", 0.5]], "relaxed_in": "r²SCAN", "before_relaxation": {"source": "a calculated one from the Alexandria database", "space_group": "P-62m", "cell": {"a": 8.68, "c": 3.849}, "sites": [["Y", "3f", 0.3959, 0, 0], ["Y", "3g", 0.7572, 0, 0.5], ["Rh", "1a", 0, 0, 0], ["In", "2d", "1/3", "2/3", 0.5]]}}, "run_times": {"relaxation_and_ground_state": ["The learned potential PET-MAD, first guess at the structure, which DFT may not use (9 atoms): 10 s on 4 vCPUs (AMD EPYC).", "r²SCAN single point, 8 runs: from 11 s (9 atoms, 144 k-points, light settings) to 86 s (9 atoms, 468 k-points, spin-polarised) on 4 vCPUs (AMD EPYC), summing to 6.2 min.", "r²SCAN single point, 5 runs (spin-polarised): from 49 s (36 atoms, 48 k-points, light settings) to 60 s (18 atoms, 168 k-points) on 16 vCPUs (AMD EPYC), summing to 4.5 min.", "r²SCAN relaxation, 3 runs (spin-polarised): from 22 s (9 atoms, 250 k-points, 5 steps) to 72 s (18 atoms, 84 k-points, 5 steps) on 16 vCPUs (AMD EPYC), summing to 2.1 min.", "r²SCAN single point with band energies (9 atoms, 468 k-points, bands at 108 k-points, spin-polarised): 32 s on 16 vCPUs (AMD EPYC).", "Together these used 2.3 vCPU-hours."]}}